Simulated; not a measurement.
{"formula": "PtAs2", "space_group": "Pnnm", "property": "Bader charges", "method": {"name": "r²SCAN, with Bader's analysis of the density", "program": "our DFT code", "known_error": "In our tests on over 100 crystals, our DFT code's and VASP's mean charges of an element differed by 0.01 e in the median, and by about 0.3 e at most, in perchlorates, where our DFT code's match a calculation with all the electrons."}, "notes": ["A Bader charge is not an oxidation state: in a salt it's usually smaller, and in an alloy it also counts how the atoms share the space.", "Our own script averages the atoms' charges, and gives any maximum of the density on a bond between two like atoms of a non-metal or metalloid to those atoms.", "Electrons between the atoms, as in an electride, count as an atom's unless the density has a maximum there.", "The values leave out spin–orbit coupling."], "caution": "The crystal's structure or ground state is in some doubt; see the notes after the results.", "values": {"mean_charges_e": {"Pt": -0.34, "As": 0.17}, "mean_basin_volumes_Å3": {"Pt": 19.6, "As": 18.2}}, "structure": {"cell": {"a": 4.833, "b": 6.022, "c": 3.855}, "sites": [["Pt", "2a", 0, 0, 0], ["As", "4g", 0.2024, 0.3794, 0]], "relaxed_in": "r²SCAN", "starting_structure": "a calculated one from the Alexandria database"}, "ground_state": {"method": "r²SCAN", "program": "our DFT code", "energy_above_hull_meV_per_atom": 36, "magnetic_order": "none"}, "notes_on_the_results": {"notes": ["The remaining notes are on the crystal's structure and ground state.", "The crystal lies 36 meV per atom above another structure of this formula, a measured one (COD 9012408) in space group Pa-3."]}, "run_times": {"this_property": ["Our DFT code, r²SCAN single point with Bader charges (6 atoms, 756 k-points): 32 s on 4 vCPUs (Intel Xeon)."]}}